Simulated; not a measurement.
{"formula": "Ti2NiIr2CuGa2", "space_group": "P-4m2", "property": "electric field gradients and quadrupole couplings", "method": {"name": "r²SCAN", "program": "our DFT code", "known_error": "These runs use our DFT code's usual PAW data, as the ground state did."}, "notes": ["The gradients are for atoms at rest. Vzz is the tensor's principal value of largest size. A coupling is the size of eQVzz/h, for the isotope's tabulated quadrupole moment Q (Stone, IAEA, INDC(NDS)-0833, 2021). A site's number counts its element's sites in the structure's order.", "Spin–orbit coupling is left out, which can move the gradients at and beside Ir. In our tests it moved some heavy elements' by next to nothing, and Bi's in Bi₂Se₃ by over half."], "caution": "Some of these results are doubtful; see the notes after them.", "values": {"sites": {"Ti": {"Vzz_1e21_V_per_m2": -0.19, "asymmetry": 0.42, "isotope": "49Ti", "quadrupole_coupling_size_MHz": 1.12, "highest_NQR_line_MHz": 0.236}, "Ni": {"Vzz_1e21_V_per_m2": -0.17, "asymmetry": 0.31, "isotope": "61Ni", "quadrupole_coupling_size_MHz": 0.65, "highest_NQR_line_MHz": 0.33}, "Ir1": {"Vzz_1e21_V_per_m2": -2.48, "asymmetry": 0.35, "Vzz_axis": "along c", "isotope": "191Ir", "quadrupole_coupling_size_MHz": 48.8, "highest_NQR_line_MHz": 24.9}, "Ir2": {"Vzz_1e21_V_per_m2": 1.92, "asymmetry": 0.02, "Vzz_axis": "along c", "isotope": "191Ir", "quadrupole_coupling_size_MHz": 37.9, "highest_NQR_line_MHz": 19.0}, "Cu": {"Vzz_1e21_V_per_m2": -0.12, "asymmetry": 0.14, "isotope": "63Cu", "quadrupole_coupling_size_MHz": 0.619, "highest_NQR_line_MHz": 0.31}, "Ga": {"Vzz_1e21_V_per_m2": -0.46, "asymmetry": 0.49, "isotope": "69Ga", "quadrupole_coupling_size_MHz": 1.89, "highest_NQR_line_MHz": 0.983}}}, "structure": {"cell": {"a": 4.261, "c": 6.07}, "sites": [["Ti", "2g", 0, 0.5, 0.2475], ["Ni", "1a", 0, 0, 0], ["Ir", "1b", 0.5, 0.5, 0], ["Ir", "1d", 0, 0, 0.5], ["Cu", "1c", 0.5, 0.5, 0.5], ["Ga", "2g", 0, 0.5, 0.7504]], "relaxed_in": "r²SCAN", "starting_structure": "a calculated one from the Open Quantum Materials Database"}, "ground_state": {"method": "r²SCAN", "program": "our DFT code", "energy_above_hull_meV_per_atom": 58, "magnetic_order": "antiferromagnetic"}, "notes_on_the_results": {"notes": ["By Löwdin's projections in our DFT code, Ir1's d orbitals hold 8.07 electrons, and dxy + dx²−y² − (dxz + dyz)/2 − dz² is −0.03, with z along the axis of Vzz; Ir2's d orbitals hold 8.09 electrons, and dxy + dx²−y² − (dxz + dyz)/2 − dz² is +0.04, with z along the axis of Vzz. These counts move charge from anions to cations, so they compare only between sites with like neighbours, and to about 0.03 electron. A positive imbalance makes Vzz more positive, but uneven p orbitals, which aren't counted, often outweigh it.", "The gradient at Ir1 and Ir2 is less sure than the known error says.", "The gradient at Ni is less sure than the known error says. In our repeats of gradients over 0.3 × 10²¹ V/m² that passed our other checks, our DFT code's and VASP's sizes differed by over a quarter at 17 of 48 sites of Ni, against 4% of the sites of most other elements.", "At Ti, Ni, Cu and Ga, a coarser mesh of k-points may change the gradient by up to a quarter, or by 0.04 × 10²¹ V/m² where it is small.", "The gradients are those of the magnetic state, whose order, uneven filling of the orbitals or slight distortion can give a site a gradient or an asymmetry that the structure's symmetry forbids. Where it makes a site's atoms differ, the largest is given. Vzz runs from −0.19 to −0.15 at Ti and from −0.46 to −0.33 at Ga. An NQR line leaves out the hyperfine field of that order, which would split it.", "The remaining notes are on the crystal's structure and ground state.", "Only some starts reach its moments, and DFT often gives such a metal moments that the real one lacks, so this one's may not be real."]}, "run_times": {"this_property": ["Our DFT code, r²SCAN single point with electric field gradients (16 atoms, 864 k-points, spin-polarised): 3.5 min on 16 vCPUs (Intel Xeon).", "Our DFT code, r²SCAN single point with electric field gradients on a coarser k-mesh as a check (16 atoms, 384 k-points, spin-polarised): 98 s on 16 vCPUs (Intel Xeon).", "Our DFT code, r²SCAN single point (16 atoms, 384 k-points, spin-polarised): 69 s on 16 vCPUs (AMD EPYC).", "Together these used 1.7 vCPU-hours."]}}